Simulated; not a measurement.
{"formula": "SrPdSn3", "space_group": "I4mm", "property": "orbital make-up of the electronic states", "method": {"name": "r²SCAN, with Löwdin's projections of the states", "program": "our DFT code", "known_error": "In our tests on 61 crystals, our DFT code and VASP agreed within 0.05 eV on a centre and 1 point on a share nine times in ten, but another choice of orbitals often changes a share by 10 to 60% of itself, and typically moves a centre by 0.1 eV, or by 0.3 for an early metal's d and 0.7 for a metal's p."}, "notes": ["Our DFT code projects the states on free atoms' orbitals, made orthogonal by Löwdin's method, and our own script averages over energy, so counts and shares are approximate.", "A shell's centre is the mean energy of the middle 80% of its filled states, over all its element's atoms, and its marks are the means around their 10% and 90% points. Its count includes its share of the bonds, so a formally empty shell has one too.", "Energies are from the Fermi level, and states are counted down to −12 eV, or −17 for Sn 5s and Sn 5p. A shell may have gaps between its marks, so its centre is a mean and needn't be a level. Weight in a distant band can pull a mark far out, and the centre too.", "Densities of states are of both spins, and are converged to about 5%, except beside narrow peaks and in dips. Those at the Fermi level are averaged over about 0.1 eV, so beside a steep edge they take in its tail.", "The rest of the states lies in shells that aren't named, such as most elements' outer s, or in no orbital, as between the atoms. Most metals' empty p shells aren't projected on, so their neighbours' counts and shares take in part of that weight.", "The empty d shell of Sr is projected on for the shares, and not for the counts.", "The d shell of Sr is wide enough to take in part of the neighbours' states, so its weight at the Fermi level can be too high.", "These states are calculated without spin–orbit coupling, which would split Sn 5p."], "structure": {"cell": {"a": 4.831, "c": 11.287}, "sites": [["Sr", "2a", 0, 0, 0], ["Pd", "2a", 0, 0, 0.3533], ["Sn", "2a", 0, 0, 0.5847], ["Sn", "4b", 0, 0.5, 0.2497]], "relaxed_in": "r²SCAN", "starting_structure": "a measured one from the Crystallography Open Database"}, "values": {"filled_shells": {"Pd 4d": {"electrons_per_atom": 9.4, "centre_eV": -3.6, "lower_mark_eV": -4.8, "upper_mark_eV": -2.2}, "Sn 5s": {"electrons_per_atom": 1.6, "centre_eV": -7.27, "lower_mark_eV": -10.0, "upper_mark_eV": -2.0}, "Sn 5p": {"electrons_per_atom": 2.8, "centre_eV": -3.01, "lower_mark_eV": -7.2, "upper_mark_eV": -0.7}}, "states_at_the_fermi_level_per_eV_per_atom": 0.36, "mean_states_per_eV_per_atom_in_ranges_from_the_fermi_level": {"−1.5 to 0 eV": 0.42, "−0.3 to 0 eV": 0.31, "0 to 0.3 eV": 0.35, "0 to 1.5 eV": 0.39}, "shares_at_the_fermi_level_percent": {"Sn 5p": 62, "Sr 4d": 12, "Pd 4d": 10, "Sn 5s": 10, "the rest": 6}, "states_at_the_fermi_level_per_eV_per_atom_of_its_element": {"Sr 4d": 0.21, "Pd 4d": 0.19, "Sn 5s": 0.06, "Sn 5p": 0.37}}, "ground_state": {"method": "r²SCAN", "program": "our DFT code", "energy_above_hull_meV_per_atom": 0, "magnetic_order": "none"}, "notes_on_the_results": {"notes": ["Within 1.5 eV of the Fermi level the density of states, per eV and atom and averaged over about 0.1 eV, is highest (0.91) at +1.40 eV. Within 1.5 eV of the Fermi level it is lowest (0.18) at +0.75 eV."]}, "run_times": {"this_property": ["Our DFT code, r²SCAN single point with density of states, 2 runs (5 atoms, 8×8×8 k-mesh, 15×15×15 k-mesh for the density of states): 48 to 59 s each on 4 vCPUs (AMD EPYC).", "Of these, the runs added for the analysis of the shells used 3.9 vCPU-minutes.", "Of these, the runs added for the analysis of the Fermi level used 3.2 vCPU-minutes."]}}